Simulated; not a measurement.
{"formula": "BaCuAl2", "space_group": "Cmcm", "property": "orbital make-up of the electronic states", "method": {"name": "r²SCAN, with Löwdin's projections of the states", "program": "our DFT code", "known_error": "In our tests on 61 crystals, our DFT code and VASP agreed within 0.05 eV on a centre and 1 point on a share nine times in ten, but another choice of orbitals often changes a share by 10 to 60% of itself, and typically moves a centre by 0.1 eV, or by 0.3 for an early metal's d and 0.7 for a metal's p."}, "notes": ["Our DFT code projects the states on free atoms' orbitals, made orthogonal by Löwdin's method, and our own script averages over energy, so counts and shares are approximate.", "A shell's centre is the mean energy of the middle 80% of its filled states, over all its element's atoms, and its marks are the means around their 10% and 90% points. Its count includes its share of the bonds, so a formally empty shell has one too.", "Energies are from the Fermi level, and states are counted down to −12 eV, or −17 for Ba 5p and Al 3p. A shell may have gaps between its marks, so its centre is a mean and needn't be a level. Weight in a distant band can pull a mark far out, and the centre too.", "Densities of states are of both spins, and are converged to about 5%, except beside narrow peaks and in dips. Those at the Fermi level are averaged over about 0.1 eV, so beside a steep edge they take in its tail.", "The rest of the states lies in shells that aren't named, such as most elements' outer s, or in no orbital, as between the atoms. Most metals' empty p shells aren't projected on, so their neighbours' counts and shares take in part of that weight.", "The empty d shell of Ba is projected on for the shares, and not for the counts.", "The d shell of Ba is wide enough to take in part of the neighbours' states, so its weight at the Fermi level can be too high.", "These states are calculated without spin–orbit coupling, which would split Ba 5p."], "structure": {"cell": {"a": 4.172, "b": 12.51, "c": 7.293}, "sites": [["Ba", "4c", 0, 0.0388, 0.25], ["Cu", "4c", 0, 0.765, 0.25], ["Al", "8f", 0, 0.3101, 0.0666]], "relaxed_in": "r²SCAN", "starting_structure": "a calculated one from the Alexandria database"}, "values": {"filled_shells": {"Ba 5p": {"electrons_per_atom": 6.0, "centre_eV": -13.87, "lower_mark_eV": -14.3, "upper_mark_eV": -13.4}, "Cu 3d": {"electrons_per_atom": 9.7, "centre_eV": -3.59, "lower_mark_eV": -4.3, "upper_mark_eV": -2.9}, "Al 3p": {"electrons_per_atom": 2.7, "centre_eV": -2.54, "lower_mark_eV": -6.7, "upper_mark_eV": -0.4}}, "states_at_the_fermi_level_per_eV_per_atom": 0.47, "mean_states_per_eV_per_atom_in_ranges_from_the_fermi_level": {"−1.5 to 0 eV": 0.53, "−0.3 to 0 eV": 0.49, "0 to 0.3 eV": 0.42, "0 to 1.5 eV": 0.4}, "shares_at_the_fermi_level_percent": {"Al 3p": 47, "Ba 5d": 35, "Cu 3d": 5, "the rest": 13}, "states_at_the_fermi_level_per_eV_per_atom_of_its_element": {"Ba 5d": 0.66, "Cu 3d": 0.096, "Al 3p": 0.44}}, "ground_state": {"method": "r²SCAN", "program": "our DFT code", "energy_above_hull_meV_per_atom": 0, "magnetic_order": "none"}, "notes_on_the_results": {"notes": ["Within 1.5 eV of the Fermi level the density of states, per eV and atom and averaged over about 0.1 eV, is highest (0.67) at −1.20 eV. Within 1.5 eV of the Fermi level it is lowest (0.27) at +0.55 eV."]}, "run_times": {"this_property": ["Our DFT code, r²SCAN single point with density of states, 2 runs (8 atoms, 405 k-points, 2,601-point k-mesh for the density of states): 21 s each on 16 vCPUs (AMD EPYC).", "Of these, the runs added for the analysis of the shells (methods run: r²SCAN) used 5.6 vCPU-minutes.", "Of these, the runs added for the analysis of the Fermi level (methods run: r²SCAN) used 5.6 vCPU-minutes.", "A calculation may also rest on runs that weren't added for it."]}}